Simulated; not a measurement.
{"material": "Cmcm ScSi(010) on P6₃/mmc NiAs(10-11)", "family": "joints between two conductors", "design": {"substrate": "NiAs", "film": "ScSi", "fit": 1}, "method": "One abrupt interface between two stoichiometric slabs in vacuum, at 0 K, with the film strained to the substrate. Indices are on the axes of each space group's standard setting. Each crystal was relaxed beforehand in r²SCAN+rVV10 in VASP. The learned potential PET-MAD ranked its faces and endings, and with D3 chose the arrangement, and but for magnetic metals and some other magnets set the film's thinning and inner displacements and each slab's far face, which DFT holds as they are. r²SCAN+rVV10 in our DFT code (PAW, 480 eV, dipole correction) relaxed up to 6 Å on each side of the interface, and the same atoms of each slab alone, for up to three pairs of endings. The values are those of the pair with the highest work of separation less the cost of its two cuts, which is the potential's less what the bare slabs gain in DFT.", "check_against_measurements": {"summary": "The works were compared with published values for 30 pairs. The 6 pairs of solid elements, whose values rest on estimated surface energies, were 0.27 J/m² off (root mean square), but the 24 of a metal on a carbide, nitride or boride, mostly measured as liquid drops and then raised by 28% (the median by which the solid metals' calculated surface energies exceed their liquids' measured surface tensions), were 1.3 J/m² too high on average, and their differences hardly beat predicting none (1.15 against 1.26 J/m²). The work functions of 41 faces, nearly all of elements, were 0.31 eV off, and 0.11 eV too low on average. Works between other compounds, and the distance, are unchecked. About a fifth of the library was added after this comparison: most of its magnets, ordered alloys and semimetals, every crystal of over 24 atoms, and those with Pr, Nd or a noble gas.", "properties": {"work of separation": {"bar": "missed, with an error in a change of 1.18 J/m², against a bar of 0.45 and 1.44 for predicting no change", "least_change_taken_as_resolved": "1.45 J/m²"}, "contact potential": {"bar": "missed, with an error in a change of 0.41 eV, against a bar of 0.30 and 0.82 for predicting no change", "least_change_taken_as_resolved": "0.45 eV"}}}, "warnings": ["Nothing tests whether the two crystals would react, or whether this interface could be grown. Other faces, endings or oxygen contents can give very different values."], "caution": "Some of these results are doubtful; see the notes after them.", "substrate": {"formula": "NiAs", "space_group": "P6_3/mmc", "lattice_lengths_A": [3.593, 3.593, 4.999], "face": "(10-11)", "cells_in_the_ending": 1, "outer_planes_before_relaxing": "Ni, NiAs at 1.2 Å, As at 1.5 Å, Ni at 2.6 Å", "bare_work_function_eV": 4.68}, "film": {"formula": "ScSi", "space_group": "Cmcm", "lattice_lengths_A": [3.986, 9.885, 3.663], "face": "(010)", "cells_in_the_ending": 1, "outer_planes_before_relaxing": "Sc, Si at 0.6 Å, Si at 2.2 Å, Sc at 2.8 Å", "note": "The lattice lengths are the unstrained crystal's, and the bare levels the strained film's.", "bare_work_function_eV": 2.59}, "fit": "3 cells of ScSi(010) on 2 of NiAs(10-11), with [001] along [1-210], in 42.3 Å² and 76 atoms; the film is strained by −1.5% and −1.9% in the plane and +0.7% along its normal", "values": {"work_of_separation_J_per_m2": 3.25, "shortest_distance_across_A": 2.17, "contact_potential_eV": -2.09}, "standard_errors": {}, "definitions": {"work_of_separation_J_per_m2": "The energy to part the interface into two relaxed slabs, with the film still strained.", "shortest_distance_across_A": "The shortest distance between an atom of the substrate and one of the film.", "contact_potential_eV": "The film's work function less the substrate's, on the bare faces that join."}, "search": ["the learned potential PET-MAD, with D3's dispersion, relaxed 32 placings of 2 pairs of endings, and has a work of separation of 3.70 J/m² for this one", "NiAs ends, before relaxing and in one cell of its face, in Ni, NiAs at 1.2 Å, As at 1.5 Å, Ni at 2.6 Å", "ScSi ends, before relaxing and in one cell of its face, in Sc, Si at 0.6 Å, Si at 2.2 Å, Sc at 2.8 Å"], "other_endings": ["in the same DFT with NiAs ending in NiAs, As at 0.4 Å, Ni at 1.5 Å, NiAs at 2.8 Å, which ranks 0.81 J/m² behind: contact potential −2.46 eV and work of separation 2.43 J/m² (its joined cell's furthest atom, of As, moved 0.34 Å)"], "bonding": "shortest distance across 2.17 Å (Si–Ni, the film's atom first); contacts within 1.17 times their covalent radii and 0.7 Å of both atoms' shortest: Si–Ni 4.7 per nm² at 2.17–2.19 Å, Sc–Ni 18.9 per nm² at 2.76–3.18 Å, Sc–As 14.2 per nm² at 2.79–3.04 Å", "structure": {"cell_A": [[3.593, 0.0, 0.0], [0.0, 11.777, 0.0], [0.0, 0.0, 40.32]], "symbols": "As Ni As Ni As Ni As Ni As Ni As Ni As Ni As Ni As Ni As Ni As Ni As Ni As Ni As Ni As Ni As Ni As Ni As Ni As Ni As Ni Sc Si Si Sc Sc Si Si Sc Sc Si Si Sc Sc Si Si Sc Sc Si Si Sc Sc Si Si Sc Sc Si Si Sc Sc Si Si Sc Sc Si Si Sc", "substrate_atoms": 40, "positions_from_the_learned_potential_A": [[1.8, 5.95, 7.22], [1.79, 1.6, 7.68], [3.59, 3.06, 7.62], [3.59, 5.23, 8.73], [1.8, 1.44, 9.93], [0.0, 3.06, 10.07], [1.8, 4.72, 10.23], [3.59, 0.96, 11.44], [0.0, 3.11, 12.49], [1.8, 4.72, 12.71], [1.8, 0.44, 12.93], [1.8, 2.6, 14.01], [1.8, 4.76, 15.11], [1.8, 0.57, 15.43], [0.0, 2.12, 15.56], [3.59, 4.23, 16.61], [1.79, 0.61, 17.96], [3.59, 2.13, 18.04], [1.8, 3.68, 18.23], [1.8, 10.31, 19.1], [3.59, 0.07, 7.22], [3.59, 7.49, 7.68], [1.8, 8.95, 7.62], [1.79, 11.11, 8.73], [0.0, 7.32, 9.93], [1.8, 8.95, 10.07], [3.59, 10.61, 10.23], [1.79, 6.85, 11.44], [1.8, 9.0, 12.49], [3.59, 10.61, 12.71], [3.59, 6.33, 12.93], [3.59, 8.5, 13.99], [0.0, 10.73, 15.07], [0.0, 6.37, 15.33], [1.8, 7.99, 15.47], [1.8, 10.14, 16.52], [3.59, 6.41, 17.75], [1.79, 8.0, 17.85], [3.59, 9.54, 17.96], [1.79, 5.92, 19.12], [1.8, 8.07, 33.1], [3.59, 6.1, 32.62], [1.8, 6.1, 31.02], [3.59, 4.14, 30.41], [1.8, 6.1, 28.27], [0.0, 8.06, 27.67], [1.8, 8.06, 26.07], [0.0, 6.1, 25.47], [1.8, 8.07, 23.32], [3.59, 6.09, 22.77], [1.8, 6.1, 21.28], [3.59, 4.14, 20.35], [1.8, 4.14, 33.1], [3.59, 2.18, 32.62], [1.8, 2.18, 31.02], [3.59, 0.21, 30.41], [1.8, 2.18, 28.27], [0.0, 4.14, 27.67], [1.8, 4.14, 26.07], [0.0, 2.18, 25.47], [1.8, 4.12, 23.31], [0.0, 2.18, 22.7], [1.8, 2.18, 21.16], [0.0, 0.26, 20.28], [1.8, 0.22, 33.1], [3.59, 10.03, 32.62], [1.8, 10.03, 31.02], [3.59, 8.06, 30.41], [1.8, 10.03, 28.27], [0.0, 0.21, 27.67], [1.8, 0.21, 26.07], [0.0, 10.03, 25.47], [1.8, 0.23, 23.31], [3.59, 10.04, 22.74], [1.8, 10.02, 21.26], [3.59, 8.02, 20.3]], "relaxed_positions_A": [[1.8, 5.95, 7.22], [1.79, 1.6, 7.68], [3.59, 3.06, 7.62], [3.59, 5.23, 8.73], [1.8, 1.44, 9.93], [0.0, 3.06, 10.07], [1.8, 4.72, 10.23], [3.59, 0.96, 11.44], [0.0, 3.11, 12.49], [1.8, 4.72, 12.71], [1.8, 0.44, 12.93], [1.8, 2.59, 14.02], [1.8, 4.74, 15.15], [1.8, 0.55, 15.44], [0.0, 2.12, 15.56], [3.59, 4.24, 16.69], [1.8, 0.56, 17.99], [3.59, 2.07, 17.98], [1.8, 3.59, 18.31], [1.8, 10.27, 19.17], [3.59, 0.07, 7.22], [3.59, 7.49, 7.68], [1.8, 8.95, 7.62], [1.79, 11.11, 8.73], [0.0, 7.32, 9.93], [1.8, 8.95, 10.07], [3.59, 10.61, 10.23], [1.79, 6.85, 11.44], [1.8, 9.0, 12.49], [3.59, 10.61, 12.71], [3.59, 6.33, 12.93], [3.59, 8.49, 13.99], [0.0, 10.71, 15.11], [0.0, 6.35, 15.33], [1.8, 7.99, 15.48], [1.8, 10.17, 16.59], [3.59, 6.39, 17.76], [1.8, 7.96, 17.85], [3.59, 9.5, 18.01], [1.8, 5.85, 19.13], [1.79, 8.03, 33.19], [3.59, 6.06, 32.72], [1.79, 6.06, 31.12], [3.59, 4.1, 30.51], [1.8, 6.06, 28.36], [-0.0, 8.02, 27.77], [1.8, 8.02, 26.16], [-0.0, 6.06, 25.57], [1.8, 8.02, 23.39], [3.59, 6.05, 22.83], [1.8, 6.06, 21.31], [3.59, 4.06, 20.45], [1.79, 4.1, 33.19], [3.59, 2.14, 32.72], [1.79, 2.13, 31.12], [3.59, 0.17, 30.51], [1.8, 2.13, 28.36], [-0.0, 4.1, 27.77], [1.8, 4.1, 26.16], [-0.0, 2.13, 25.57], [1.8, 4.07, 23.39], [0.0, 2.13, 22.8], [1.8, 2.12, 21.23], [0.0, 0.24, 20.32], [1.79, 0.18, 33.19], [3.59, 9.99, 32.72], [1.79, 9.99, 31.12], [3.59, 8.02, 30.51], [1.8, 9.99, 28.36], [-0.0, 0.17, 27.77], [1.8, 0.17, 26.16], [-0.0, 9.99, 25.57], [1.8, 0.19, 23.4], [3.59, 10.0, 22.83], [1.8, 10.0, 21.32], [3.59, 7.98, 20.35]], "largest_force_eV_per_A": 0.018}, "notes_on_the_results": {"warnings": ["The joined cell has rearranged, moving an atom of Ni in NiAs by 2.4 Å, and another search could end elsewhere."]}, "run_times": ["structure search with the learned potential PET-MAD and D3 (76 atoms): 158 s on 16 vCPUs (AMD EPYC).", "r²SCAN+rVV10 relaxation of a slab in our DFT code, 4 runs (40 to 76 atoms): 81 to 358 s each on 16 vCPUs (AMD EPYC, Intel Xeon).", "r²SCAN+rVV10 single point of a slab in our DFT code, 5 runs (36 to 76 atoms): 42 to 236 s each on 16 vCPUs (AMD EPYC, Intel Xeon).", "r²SCAN+rVV10 relaxation of a slab in our DFT code (36 atoms): 65 s on 16 vCPUs (AMD EPYC)."]}